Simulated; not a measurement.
{"formula": "Sc3Au3Sb4", "space_group": "I-43d", "property": "electric field gradients and quadrupole couplings", "method": {"name": "r²SCAN", "program": "dft", "known_error": "These runs use's own PAW data, which differ from the ground state's."}, "notes": ["The gradients are for atoms at rest. Vzz is the tensor's principal value of largest size. A coupling is the size of eQVzz/h, for the isotope's tabulated quadrupole moment Q (Stone, IAEA, INDC(NDS)-0833, 2021).", "Spin–orbit coupling is left out, which can move the gradients at and beside Au and Sb. In our tests it moved some heavy elements' by next to nothing, and Bi's in Bi₂Se₃ by over half."], "caution": "The crystal's structure or ground state is in some doubt; see the notes after the results.", "values": {"sites": {"Sc": {"Vzz_1e21_V_per_m2": 0.71, "asymmetry": 0.0, "isotope": "45Sc", "quadrupole_coupling_size_MHz": 3.8, "highest_NQR_line_MHz": 0.814}, "Au": {"Vzz_1e21_V_per_m2": 2.08, "asymmetry": 0.0, "Vzz_axis": "along ⟨100⟩", "isotope": "197Au", "quadrupole_coupling_size_MHz": 27.5, "highest_NQR_line_MHz": 13.8}, "Sb": {"Vzz_1e21_V_per_m2": -19.3, "asymmetry": 0.0, "isotope": "121Sb", "quadrupole_coupling_size_MHz": 253, "highest_NQR_line_MHz": 75.9}}}, "structure": {"cell": {"a": 9.635}, "sites": [["Sc", "12a", 0.375, 0, 0.25], ["Au", "12b", 0.875, 0, 0.25], ["Sb", "16c", 0.0914, 0.0914, 0.0914]], "relaxed_in": "r²SCAN", "starting_structure": "a calculated one from the Alexandria database"}, "ground_state": {"method": "r²SCAN", "program": "dft", "energy_above_hull_meV_per_atom": 47, "magnetic_order": "none"}, "notes_on_the_results": {"notes": ["Among the atoms of Au, Vzz lies along 3 different directions.", "By Löwdin's projections in the DFT code, Au's d orbitals hold 9.59 electrons, and dxy + dx²−y² − (dxz + dyz)/2 − dz² is +0.05, with z along the axis of Vzz. These counts move charge from anions to cations, so they compare only between sites with like neighbours, and to about 0.03 electron. A positive imbalance makes Vzz more positive, but uneven p orbitals, which aren't counted, often outweigh it.", "The gradient at Au is less sure than the known error says. Those of linear gold(I) were 11 to 38% too small, and those of square-planar gold(III) up to 1.9 mm/s off, most of all where the measured one is near zero.", "The remaining notes are on the crystal's structure and ground state.", "Without spin–orbit coupling, a narrow gap in r²SCAN of a compound of Sb, Te, Hg or Tl can be too wide as well as too narrow."]}, "run_times": {"this_property": ["r²SCAN single point with electric field gradients (20 atoms, 5×5×5 k-mesh): 60 s on 4 vCPUs (Intel Xeon).", "r²SCAN single point (20 atoms, 5×5×5 k-mesh): 58 s on 4 vCPUs (Intel Xeon).", "Together these used 7.9 vCPU-minutes."]}}